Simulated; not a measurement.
{"formula": "Sn4SF6", "space_group": "Cmc2_1", "property": "Bader charges", "method": {"name": "r²SCAN+rVV10, with Bader's analysis of the density", "program": "our DFT code", "known_error": "In our tests on over 100 crystals, our DFT code's and VASP's mean charges of an element differed by 0.01 e in the median, and by about 0.3 e at most, in perchlorates, where our DFT code's match a calculation with all the electrons."}, "notes": ["Sites are numbered by element in the order of the structure's list, and are given only where an element's atoms differ by 0.05 e or more.", "A Bader charge is not an oxidation state: in a salt it's usually smaller, and in an alloy it also counts how the atoms share the space.", "Our own script averages the atoms' charges, and gives any maximum of the density on a bond between two like atoms of a non-metal or metalloid to those atoms.", "The values leave out spin–orbit coupling.", "The remaining notes are on the crystal's structure and ground state.", "The gap of a halide in r²SCAN+rVV10 is typically 25 to 35% too narrow, by our tests."], "structure": {"cell": {"a": 8.444, "b": 12.24, "c": 8.671}, "sites": [["Sn", "4a", 0, 0.1535, 0], ["Sn", "4a", 0, 0.3185, 0.4249], ["Sn", "8b", 0.226, 0.4211, 0.893], ["S", "4a", 0, 0.3401, 0.1306], ["F", "4a", 0, 0.1447, 0.4487], ["F", "4a", 0, 0.3801, 0.7823], ["F", "8b", 0.1778, 0.1, 0.1661], ["F", "8b", 0.2479, 0.2486, 0.8909]], "relaxed_in": "r²SCAN+rVV10", "starting_structure": "a calculated one from the Materials Project"}, "values": {"mean_charges_e": {"Sn": 1.46, "S": -1.03, "F": -0.8}, "charges_of_unlike_sites_e": {"Sn1": 1.41, "Sn2": 1.4, "Sn3": 1.52}, "mean_basin_volumes_Å3": {"Sn": 23.9, "S": 30.6, "F": 15.2}}, "ground_state": {"method": "r²SCAN+rVV10", "program": "our DFT code", "energy_above_hull_meV_per_atom": 70, "magnetic_order": "none"}, "notes_on_the_results": {"notes": ["The basins leave out 3% of the cell, where the density is under 0.001 electrons per bohr³.", "The remaining notes are on the crystal's structure and ground state.", "Another structure of this formula, one from the Materials Project in space group R3, lies 12 meV per atom below the crystal."]}, "run_times": {"this_property": ["Our DFT code, r²SCAN+rVV10 single point with Bader charges (22 atoms, 90 k-points): 22 s on 16 vCPUs (AMD EPYC)."]}}